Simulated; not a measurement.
{"formula": "NiHCl4", "space_group": "P-1", "property": "Bader charges", "method": {"name": "r²SCAN+U+rVV10 (U = 2.4 eV on Ni), with Bader's analysis of the density", "program": "our DFT code", "known_error": "In our tests on over 100 crystals, our DFT code's and VASP's mean charges of an element differed by 0.01 e in the median, and by about 0.3 e at most, in perchlorates, where our DFT code's match a calculation with all the electrons."}, "notes": ["Sites are numbered by element in the order of the structure's list, and are given only where an element's atoms differ by 0.05 e or more.", "A Bader charge is not an oxidation state: in a salt it's usually smaller, and in an alloy it also counts how the atoms share the space.", "Our own script averages the atoms' charges, and gives any maximum of the density on a bond between two like atoms of a non-metal or metalloid to those atoms.", "The remaining notes are on the crystal's structure and ground state.", "In our tests on five chlorides and bromides, the gap in r²SCAN with a U was up to 1.5 eV too narrow.", "r²SCAN+U+rVV10 can choose the wrong magnetic order, or give one to a crystal that really has none."], "caution": "The crystal's structure or ground state is in some doubt; see the notes after the results.", "structure": {"cell": {"a": 6.272, "b": 6.183, "c": 7.192, "alpha": 108.72, "beta": 100.01, "gamma": 94.22}, "sites": [["Ni", "2i", 0.2341, 0.4381, 0.4052], ["H", "2i", 0.2009, 0.9316, 0.1852], ["Cl", "2i", -0.0019, 0.5848, 0.152], ["Cl", "2i", 0.0889, 0.7724, 0.5747], ["Cl", "2i", 0.2977, 0.0922, 0.1364], ["Cl", "2i", 0.4681, 0.3636, 0.6573]], "relaxed_in": "r²SCAN+U+rVV10 (U = 2.4 eV on Ni)", "starting_structure": "a calculated one from the Alexandria database"}, "values": {"mean_charges_e": {"Ni": 1.16, "H": 0.36, "Cl": -0.38}, "charges_of_unlike_sites_e": {"Cl1": -0.07, "Cl2": -0.54, "Cl3": -0.31, "Cl4": -0.61}, "mean_basin_volumes_Å3": {"Ni": 10.3, "H": 3.9, "Cl": 28.2}}, "ground_state": {"method": "r²SCAN+U+rVV10", "program": "our DFT code", "energy_above_hull_meV_per_atom": 78, "magnetic_order": "antiferromagnetic"}, "notes_on_the_results": {"notes": ["The remaining notes are on the crystal's structure and ground state.", "The crystal's relaxation moved far from the starting structure."]}, "run_times": {"this_property": ["Our DFT code, r²SCAN+U+rVV10 single point with Bader charges (24 atoms, 108 k-points, spin-polarised): 2.8 min on 16 vCPUs (Intel Xeon)."]}}